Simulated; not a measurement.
{"series": "dissociative adsorption, as the reaction changes (crystal: GaAs; face: (110); cover of the other sites: none; at two bonded surface atoms (bare Al and bare As))", "what_changes": "the reaction", "about": "These values are gathered from the members' own records, and the series may have further members that aren't given here. A pair of members is compared in the methods that have both. The methods disagree on it if two put it in opposite orders, each by more than any stated margin, and it's otherwise too close to tell if one is within that margin. Signs are counted likewise. A percentage is null where the mean size is within the margin. Agreement between methods doesn't show that they're right.", "quantities": [{"quantity": "the barrier from the lowest earlier minimum on the surface to the saddle, in eV", "methods_and_checks": ["Plane-wave PAW DFT on slabs in the DFT code, with no zero-point terms. A learned potential proposed the structures, r²SCAN+rVV10 converged them, and any other method is a single point on those. This sort of step missed our check against measurements. Against 3 measured activation energies of hydrides' and HCl's sticking on Si(001) and Ge(001), with zero-point terms added and the lowest of our mechanisms for each, r²SCAN+rVV10 was off by 0.33 eV on average (98% of their mean size), and too low in each. On the same structures the error was 0.26 eV (77%) in HSE06-D3(BJ), 0.21 eV (62%) in rev-vdW-DF2, 0.19 eV (57%) in RPBE. An apparent activation energy of sticking is only a rough measure of the saddle's energy from the gas. RPBE has no dispersion term, so can put a state that dispersion binds, as it does a large adsorbed molecule, far too high. The methods' agreement is therefore also counted without it."], "members": [{"member": "AsH₃(g) → AsH₂* + H*", "note": "Its own record lists a doubt.", "r²SCAN+rVV10": 1.09, "HSE06-D3(BJ)": 1.18, "rev-vdW-DF2": 0.96, "RPBE": 0.98, "ωB97M-V": 1.42}, {"member": "Ga(CH₃)₃(g) → Ga(CH₃)₂* + CH₃*", "note": "A path with no barrier was found."}, {"member": "PH₃(g) → PH₂* + H*", "r²SCAN+rVV10": 1.37, "HSE06-D3(BJ)": 1.43, "rev-vdW-DF2": 1.32, "RPBE": 1.31, "ωB97M-V": 1.67}], "agreement": {"margin": 0.03, "all methods but RPBE": {"on_each_member's_sign": {"agree": 2, "disagree": 0}, "on_each_pair's_order": {"agree": 1, "disagree": 0}}, "all methods": {"on_each_member's_sign": {"agree": 2, "disagree": 0}, "on_each_pair's_order": {"agree": 1, "disagree": 0}}, "HSE06-D3(BJ) against r²SCAN+rVV10": {"on_each_member's_sign": {"agree": 2, "disagree": 0}, "on_each_pair's_order": {"agree": 1, "disagree": 0}, "mean_difference": 0.075, "mean_absolute_difference_as_percent_of_the_mean_size": 6.1, "mean_absolute_difference_in_changes_between_members_as_percent_of_their_mean_size": 10.7}, "rev-vdW-DF2 against r²SCAN+rVV10": {"on_each_member's_sign": {"agree": 2, "disagree": 0}, "on_each_pair's_order": {"agree": 1, "disagree": 0}, "mean_difference": -0.09, "mean_absolute_difference_as_percent_of_the_mean_size": 7.3, "mean_absolute_difference_in_changes_between_members_as_percent_of_their_mean_size": 28.6}, "ωB97M-V against r²SCAN+rVV10": {"on_each_member's_sign": {"agree": 2, "disagree": 0}, "on_each_pair's_order": {"agree": 1, "disagree": 0}, "mean_difference": 0.315, "mean_absolute_difference_as_percent_of_the_mean_size": 25.6, "mean_absolute_difference_in_changes_between_members_as_percent_of_their_mean_size": 10.7}, "RPBE against r²SCAN+rVV10": {"on_each_member's_sign": {"agree": 2, "disagree": 0}, "on_each_pair's_order": {"agree": 1, "disagree": 0}, "mean_difference": -0.085, "mean_absolute_difference_as_percent_of_the_mean_size": 6.9, "mean_absolute_difference_in_changes_between_members_as_percent_of_their_mean_size": 17.9}}}, {"quantity": "the largest rise on the whole way from the reactants to the products, any desorption included, in eV", "methods_and_checks": ["Plane-wave PAW DFT on slabs in the DFT code, with no zero-point terms. A learned potential proposed the structures, r²SCAN+rVV10 converged them, and any other method is a single point on those. This sort of step missed our check against measurements. Against 3 measured activation energies of hydrides' and HCl's sticking on Si(001) and Ge(001), with zero-point terms added and the lowest of our mechanisms for each, r²SCAN+rVV10 was off by 0.33 eV on average (98% of their mean size), and too low in each. On the same structures the error was 0.26 eV (77%) in HSE06-D3(BJ), 0.21 eV (62%) in rev-vdW-DF2, 0.19 eV (57%) in RPBE. An apparent activation energy of sticking is only a rough measure of the saddle's energy from the gas. RPBE has no dispersion term, so can put a state that dispersion binds, as it does a large adsorbed molecule, far too high. The methods' agreement is therefore also counted without it."], "members": [{"member": "AsH₃(g) → AsH₂* + H*", "note": "Its own record lists a doubt.", "r²SCAN+rVV10": 1.09, "HSE06-D3(BJ)": 1.18, "rev-vdW-DF2": 0.96, "RPBE": 0.98, "ωB97M-V": 1.42}, {"member": "Ga(CH₃)₃(g) → Ga(CH₃)₂* + CH₃*", "note": "No saddle was found.", "r²SCAN+rVV10": 0.0}, {"member": "PH₃(g) → PH₂* + H*", "r²SCAN+rVV10": 1.37, "HSE06-D3(BJ)": 1.43, "rev-vdW-DF2": 1.32, "RPBE": 1.31, "ωB97M-V": 1.67}], "agreement": {"margin": 0.03, "all methods but RPBE": {"on_each_member's_sign": {"agree": 2, "disagree": 0}, "on_each_pair's_order": {"agree": 1, "disagree": 0}}, "all methods": {"on_each_member's_sign": {"agree": 2, "disagree": 0}, "on_each_pair's_order": {"agree": 1, "disagree": 0}}, "HSE06-D3(BJ) against r²SCAN+rVV10": {"on_each_member's_sign": {"agree": 2, "disagree": 0}, "on_each_pair's_order": {"agree": 1, "disagree": 0}, "mean_difference": 0.075, "mean_absolute_difference_as_percent_of_the_mean_size": 6.1, "mean_absolute_difference_in_changes_between_members_as_percent_of_their_mean_size": 10.7}, "rev-vdW-DF2 against r²SCAN+rVV10": {"on_each_member's_sign": {"agree": 2, "disagree": 0}, "on_each_pair's_order": {"agree": 1, "disagree": 0}, "mean_difference": -0.09, "mean_absolute_difference_as_percent_of_the_mean_size": 7.3, "mean_absolute_difference_in_changes_between_members_as_percent_of_their_mean_size": 28.6}, "ωB97M-V against r²SCAN+rVV10": {"on_each_member's_sign": {"agree": 2, "disagree": 0}, "on_each_pair's_order": {"agree": 1, "disagree": 0}, "mean_difference": 0.315, "mean_absolute_difference_as_percent_of_the_mean_size": 25.6, "mean_absolute_difference_in_changes_between_members_as_percent_of_their_mean_size": 10.7}, "RPBE against r²SCAN+rVV10": {"on_each_member's_sign": {"agree": 2, "disagree": 0}, "on_each_pair's_order": {"agree": 1, "disagree": 0}, "mean_difference": -0.085, "mean_absolute_difference_as_percent_of_the_mean_size": 6.9, "mean_absolute_difference_in_changes_between_members_as_percent_of_their_mean_size": 17.9}}}, {"quantity": "the saddle's energy from the gas, in eV", "methods_and_checks": ["Plane-wave PAW DFT on slabs in the DFT code, with no zero-point terms. A learned potential proposed the structures, r²SCAN+rVV10 converged them, and any other method is a single point on those. This sort of step missed our check against measurements. Against 3 measured activation energies of hydrides' and HCl's sticking on Si(001) and Ge(001), with zero-point terms added and the lowest of our mechanisms for each, r²SCAN+rVV10 was off by 0.33 eV on average (98% of their mean size), and too low in each. On the same structures the error was 0.26 eV (77%) in HSE06-D3(BJ), 0.21 eV (62%) in rev-vdW-DF2, 0.19 eV (57%) in RPBE. An apparent activation energy of sticking is only a rough measure of the saddle's energy from the gas. RPBE has no dispersion term, so can put a state that dispersion binds, as it does a large adsorbed molecule, far too high. The methods' agreement is therefore also counted without it."], "members": [{"member": "AsH₃(g) → AsH₂* + H*", "note": "Its own record lists a doubt.", "r²SCAN+rVV10": 0.28, "HSE06-D3(BJ)": 0.17, "rev-vdW-DF2": 0.32, "RPBE": 0.77, "ωB97M-V": 0.61}, {"member": "Ga(CH₃)₃(g) → Ga(CH₃)₂* + CH₃*", "note": "A path with no barrier was found."}, {"member": "PH₃(g) → PH₂* + H*", "r²SCAN+rVV10": 0.37, "HSE06-D3(BJ)": 0.27, "rev-vdW-DF2": 0.48, "RPBE": 0.91, "ωB97M-V": 0.71}], "agreement": {"margin": 0.03, "all methods but RPBE": {"on_each_member's_sign": {"agree": 2, "disagree": 0}, "on_each_pair's_order": {"agree": 1, "disagree": 0}}, "all methods": {"on_each_member's_sign": {"agree": 2, "disagree": 0}, "on_each_pair's_order": {"agree": 1, "disagree": 0}}, "HSE06-D3(BJ) against r²SCAN+rVV10": {"on_each_member's_sign": {"agree": 2, "disagree": 0}, "on_each_pair's_order": {"agree": 1, "disagree": 0}, "mean_difference": -0.105, "mean_absolute_difference_as_percent_of_the_mean_size": 32.3, "mean_absolute_difference_in_changes_between_members_as_percent_of_their_mean_size": 11.1}, "rev-vdW-DF2 against r²SCAN+rVV10": {"on_each_member's_sign": {"agree": 2, "disagree": 0}, "on_each_pair's_order": {"agree": 1, "disagree": 0}, "mean_difference": 0.075, "mean_absolute_difference_as_percent_of_the_mean_size": 23.1, "mean_absolute_difference_in_changes_between_members_as_percent_of_their_mean_size": 77.8}, "ωB97M-V against r²SCAN+rVV10": {"on_each_member's_sign": {"agree": 2, "disagree": 0}, "on_each_pair's_order": {"agree": 1, "disagree": 0}, "mean_difference": 0.335, "mean_absolute_difference_as_percent_of_the_mean_size": 103.1, "mean_absolute_difference_in_changes_between_members_as_percent_of_their_mean_size": 11.1}, "RPBE against r²SCAN+rVV10": {"on_each_member's_sign": {"agree": 2, "disagree": 0}, "on_each_pair's_order": {"agree": 1, "disagree": 0}, "mean_difference": 0.515, "mean_absolute_difference_as_percent_of_the_mean_size": 158.5, "mean_absolute_difference_in_changes_between_members_as_percent_of_their_mean_size": 55.6}}}, {"quantity": "the adsorption energy, in eV", "methods_and_checks": ["Plane-wave PAW DFT on slabs in the DFT code, with no zero-point terms. A learned potential proposed the structures, r²SCAN+rVV10 converged them, and any other method is a single point on those. This sort of step missed our check against measurements. Against 3 measured activation energies of hydrides' and HCl's sticking on Si(001) and Ge(001), with zero-point terms added and the lowest of our mechanisms for each, r²SCAN+rVV10 was off by 0.33 eV on average (98% of their mean size), and too low in each. On the same structures the error was 0.26 eV (77%) in HSE06-D3(BJ), 0.21 eV (62%) in rev-vdW-DF2, 0.19 eV (57%) in RPBE. An apparent activation energy of sticking is only a rough measure of the saddle's energy from the gas. RPBE has no dispersion term, so can put a state that dispersion binds, as it does a large adsorbed molecule, far too high. The methods' agreement is therefore also counted without it."], "members": [{"member": "AsH₃(g) → AsH₂* + H*", "note": "Its own record lists a doubt.", "r²SCAN+rVV10": -0.81, "HSE06-D3(BJ)": -1.01, "rev-vdW-DF2": -0.64, "RPBE": -0.21, "ωB97M-V": -0.82}, {"member": "PH₃(g) → PH₂* + H*", "r²SCAN+rVV10": -1.0, "HSE06-D3(BJ)": -1.16, "rev-vdW-DF2": -0.84, "RPBE": -0.4, "ωB97M-V": -0.95}], "agreement": {"margin": 0.03, "all methods but RPBE": {"on_each_member's_sign": {"agree": 2, "disagree": 0}, "on_each_pair's_order": {"agree": 1, "disagree": 0}}, "all methods": {"on_each_member's_sign": {"agree": 2, "disagree": 0}, "on_each_pair's_order": {"agree": 1, "disagree": 0}}, "HSE06-D3(BJ) against r²SCAN+rVV10": {"on_each_member's_sign": {"agree": 2, "disagree": 0}, "on_each_pair's_order": {"agree": 1, "disagree": 0}, "mean_difference": -0.18, "mean_absolute_difference_as_percent_of_the_mean_size": 19.9, "mean_absolute_difference_in_changes_between_members_as_percent_of_their_mean_size": 21.1}, "rev-vdW-DF2 against r²SCAN+rVV10": {"on_each_member's_sign": {"agree": 2, "disagree": 0}, "on_each_pair's_order": {"agree": 1, "disagree": 0}, "mean_difference": 0.165, "mean_absolute_difference_as_percent_of_the_mean_size": 18.2, "mean_absolute_difference_in_changes_between_members_as_percent_of_their_mean_size": 5.3}, "ωB97M-V against r²SCAN+rVV10": {"on_each_member's_sign": {"agree": 2, "disagree": 0}, "on_each_pair's_order": {"agree": 1, "disagree": 0}, "mean_difference": 0.02, "mean_absolute_difference_as_percent_of_the_mean_size": 3.3, "mean_absolute_difference_in_changes_between_members_as_percent_of_their_mean_size": 31.6}, "RPBE against r²SCAN+rVV10": {"on_each_member's_sign": {"agree": 2, "disagree": 0}, "on_each_pair's_order": {"agree": 1, "disagree": 0}, "mean_difference": 0.6, "mean_absolute_difference_as_percent_of_the_mean_size": 66.3, "mean_absolute_difference_in_changes_between_members_as_percent_of_their_mean_size": 0.0}}}, {"quantity": "the reaction energy, in eV", "methods_and_checks": ["Plane-wave PAW DFT on slabs in the DFT code, with no zero-point terms. A learned potential proposed the structures, r²SCAN+rVV10 converged them, and any other method is a single point on those. This sort of step missed our check against measurements. Against 3 measured activation energies of hydrides' and HCl's sticking on Si(001) and Ge(001), with zero-point terms added and the lowest of our mechanisms for each, r²SCAN+rVV10 was off by 0.33 eV on average (98% of their mean size), and too low in each. On the same structures the error was 0.26 eV (77%) in HSE06-D3(BJ), 0.21 eV (62%) in rev-vdW-DF2, 0.19 eV (57%) in RPBE. An apparent activation energy of sticking is only a rough measure of the saddle's energy from the gas. RPBE has no dispersion term, so can put a state that dispersion binds, as it does a large adsorbed molecule, far too high. The methods' agreement is therefore also counted without it."], "members": [{"member": "AsH₃(g) → AsH₂* + H*", "note": "Its own record lists a doubt.", "r²SCAN+rVV10": -0.9, "HSE06-D3(BJ)": -1.1, "rev-vdW-DF2": -0.75, "RPBE": -0.32, "ωB97M-V": -0.93}, {"member": "Ga(CH₃)₃(g) → Ga(CH₃)₂* + CH₃*", "r²SCAN+rVV10": -1.69, "HSE06-D3(BJ)": -1.91, "rev-vdW-DF2": -1.45, "RPBE": -0.41, "ωB97M-V": -1.76}, {"member": "PH₃(g) → PH₂* + H*", "r²SCAN+rVV10": -0.73, "HSE06-D3(BJ)": -0.89, "rev-vdW-DF2": -0.59, "RPBE": -0.17, "ωB97M-V": -0.73}], "agreement": {"margin": 0.03, "all methods but RPBE": {"on_each_member's_sign": {"agree": 3, "disagree": 0}, "on_each_pair's_order": {"agree": 3, "disagree": 0}}, "all methods": {"on_each_member's_sign": {"agree": 3, "disagree": 0}, "on_each_pair's_order": {"agree": 3, "disagree": 0}}, "HSE06-D3(BJ) against r²SCAN+rVV10": {"on_each_member's_sign": {"agree": 3, "disagree": 0}, "on_each_pair's_order": {"agree": 3, "disagree": 0}, "mean_difference": -0.193, "mean_absolute_difference_as_percent_of_the_mean_size": 17.5, "mean_absolute_difference_in_changes_between_members_as_percent_of_their_mean_size": 6.2}, "rev-vdW-DF2 against r²SCAN+rVV10": {"on_each_member's_sign": {"agree": 3, "disagree": 0}, "on_each_pair's_order": {"agree": 3, "disagree": 0}, "mean_difference": 0.177, "mean_absolute_difference_as_percent_of_the_mean_size": 16.0, "mean_absolute_difference_in_changes_between_members_as_percent_of_their_mean_size": 10.4}, "ωB97M-V against r²SCAN+rVV10": {"on_each_member's_sign": {"agree": 3, "disagree": 0}, "on_each_pair's_order": {"agree": 3, "disagree": 0}, "mean_difference": -0.0333, "mean_absolute_difference_as_percent_of_the_mean_size": 3.0, "mean_absolute_difference_in_changes_between_members_as_percent_of_their_mean_size": 7.3}, "RPBE against r²SCAN+rVV10": {"on_each_member's_sign": {"agree": 3, "disagree": 0}, "on_each_pair's_order": {"agree": 3, "disagree": 0}, "mean_difference": 0.807, "mean_absolute_difference_as_percent_of_the_mean_size": 72.9, "mean_absolute_difference_in_changes_between_members_as_percent_of_their_mean_size": 75.0}}}]}